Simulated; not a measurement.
{"formula": "Sr3SbO6", "space_group": "R-3", "property": "magnetic moments under pressure", "method": {"name": "r²SCAN, from cells of slightly less and more volume with the shape and atoms relaxed, at 0 K", "program": "dft", "known_error": "In our tests of r²SCAN on three strongly magnetic metals, the net moment's fall with pressure was within 12% of the measured one in two of them, but three times too small in YFe₂, and in 29 crystals whose d ln m/d ln V was 1 or more, another meta-GGA found no magnetic order in half, and typically differed by a factor of two in the rest."}, "notes": ["The values leave out spin–orbit coupling.", "The remaining notes are on the crystal's structure and ground state.", "r²SCAN can give a metal moments that are too large, or that the real one lacks, and can choose the wrong order."], "caution": "The crystal's structure or ground state is in some doubt; see the notes after the results.", "values": {"log_moment_slope_with_log_volume": 0.14, "hydrostatic_bulk_modulus_GPa": 92.0}, "structure": {"cell": {"a": 9.959, "c": 11.595}, "sites": [["Sr", "18f", 0.0371, 0.2683, 0.2079], ["Sb", "3a", 0, 0, 0], ["Sb", "3b", 0, 0, 0.5], ["O", "18f", 0.0251, 0.1725, 0.8978], ["O", "18f", 0.0275, 0.1815, 0.4072]], "relaxed_in": "r²SCAN", "starting_structure": "a calculated one from the Open Quantum Materials Database"}, "ground_state": {"method": "r²SCAN", "program": "dft", "energy_above_hull_meV_per_atom": 84, "magnetic_order": "ferromagnetic"}, "notes_on_the_results": {"notes": ["With 2% less and more volume (steps of 0.02 in ln V), and the shape and atoms relaxed, in the same magnetic order, the pressure changes by +1.92 and −1.76 GPa, which is a bulk modulus of 92.0 GPa. Each 1% of volume changes a by 0.29% and c by 0.42%.", "The integral of the spin density's size, which is 0.11 μB per atom, changes by −0.27% when squeezed and by +0.28% when stretched, so d ln m/d ln V is 0.14. The net moment doesn't change.", "The remaining notes are on the crystal's structure and ground state.", "The crystal's carriers and moments are those of holes in its anions' p bands. A functional without exact exchange spreads such holes too far, and so can a hybrid on the same symmetric structure. A real crystal would probably trap them, on single anions or in bonds between two, and not be a magnetic metal."]}, "run_times": {"this_property": ["r²SCAN relaxation in a fixed cell, 5 runs (20 atoms, 250 k-points, spin-polarised): from 30 s (3 steps) to 48 s (4 steps) on 16 vCPUs, summing to 3.2 min."]}}